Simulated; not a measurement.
{"formula": "YMg8Ni4", "space_group": "I4/mmm", "property": "orbital make-up of the electronic states", "method": {"name": "r²SCAN, with Löwdin's projections of the states", "program": "our DFT code", "known_error": "In our tests on 61 crystals, our DFT code and VASP agreed within 0.05 eV on a centre and 1 point on a share nine times in ten, but another choice of orbitals often changes a share by 10 to 60% of itself, and typically moves a centre by 0.1 eV, or by 0.3 for an early metal's d and 0.7 for a metal's p."}, "notes": ["Our DFT code projects the states on free atoms' orbitals, made orthogonal by Löwdin's method, and our own script averages over energy, so counts and shares are approximate.", "A shell's centre is the mean energy of the middle 80% of its filled states, over all its element's atoms, and its marks are the means around their 10% and 90% points. Its count includes its share of the bonds, so a formally empty shell has one too.", "Energies are from the Fermi level, and states are counted down to −12 eV, or −17 for Y 4d. A shell may have gaps between its marks, so its centre is a mean and needn't be a level. Weight in a distant band can pull a mark far out, and the centre too.", "Densities of states are of both spins, and are converged to about 5%, except beside narrow peaks and in dips. Those at the Fermi level are averaged over about 0.1 eV, so beside a steep edge they take in its tail.", "The d shell of Y is wide enough to take in part of the neighbours' states, so its weight in the filled states and at the Fermi level can be too high."], "caution": "Some of these results are doubtful; see the notes after them.", "structure": {"cell": {"a": 9.18, "c": 5.358}, "sites": [["Y", "2a", 0, 0, 0], ["Mg", "8i", 0.3357, 0, 0], ["Mg", "8j", 0.2796, 0.5, 0], ["Ni", "8f", 0.25, 0.25, 0.25]], "relaxed_in": "r²SCAN", "starting_structure": "a calculated one from the Alexandria database"}, "values": {"filled_shells": {"Y 4d": {"electrons_per_atom": 2.7, "centre_eV": -1.65, "lower_mark_eV": -3.9, "upper_mark_eV": -0.2}, "Ni 3d": {"electrons_per_atom": 9.1, "centre_eV": -1.5, "lower_mark_eV": -2.4, "upper_mark_eV": -0.7}}, "states_at_the_fermi_level_per_eV_per_atom": 0.51, "mean_states_per_eV_per_atom_in_ranges_from_the_fermi_level": {"−1.5 to 0 eV": 1.29, "−0.3 to 0 eV": 0.51, "0 to 0.3 eV": 0.54, "0 to 1.5 eV": 0.45}, "shares_at_the_fermi_level_percent": {"Ni 3d": 27, "Y 4d": 22, "the rest": 52}, "states_at_the_fermi_level_per_eV_per_atom_of_its_element": {"Y 4d": 1.42, "Ni 3d": 0.44}}, "ground_state": {"method": "r²SCAN", "program": "our DFT code", "energy_above_hull_meV_per_atom": 60, "magnetic_order": "none"}, "notes_on_the_results": {"notes": ["Within 1.5 eV of the Fermi level the density of states, per eV and atom and averaged over about 0.1 eV, is highest (3.26) at −1.45 eV. It stays above half of that from −1.73 to −1.23 eV, which reaches beyond those 1.5 eV. Within 1.5 eV of the Fermi level it is lowest (0.31) at +1.15 eV.", "The rest of the states lies in shells that aren't named, such as most elements' outer s, or in no orbital, as between the atoms. At the Fermi level it is so large that the named shells are a poor description. Most metals' empty p shells aren't projected on, so their neighbours' counts and shares take in part of that weight."]}, "run_times": {"this_property": ["Our DFT code, r²SCAN single point with density of states (13 atoms, 8×8×8 k-mesh, 14×14×14 k-mesh for the density of states): 29 s on 16 vCPUs (AMD EPYC)."]}}